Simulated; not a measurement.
{"series": "Loss of allyl from M(allyl)Me3 as a radical, in the gas", "what_changes": "the central atom, M", "about": "These values are gathered from the members' own records, and the series may have further members that aren't given here. A pair of members is compared in the methods that have both. The methods disagree on it if two put it in opposite orders, each by more than any stated margin, and it's otherwise too close to tell if one is within that margin. Signs are counted likewise. A percentage is null where the mean size is within the margin. Agreement between methods doesn't show that they're right.", "quantities": [{"quantity": "the reaction's enthalpy at 298 K, in kJ/mol", "methods_and_checks": ["Single points, in Gaussian bases, on PBE0-D3(BJ) structures, with shared vibrational and spin–orbit terms. CCSD(T) is in a triple-zeta basis, with MP2's correction to quadruple zeta. A member may never have been made. The check that follows covers only the members that are marked as within it. On 36 measured main-group bond enthalpies (nearly all to H, halogens or alkyls, and none of them to Ga or In), ωB97M-V is off by a mean of 10 kJ/mol (3.1%), and passes the marks that were set beforehand."], "members": [{"member": "Si(allyl)Me3", "note": "The DFT code warned of allyl in CCSD(T) (reference not lowest), so that method's value is less sure.", "ωB97M-V": 327.1, "PBE0-D3(BJ)": 301.3, "r²SCAN-D4": 282.5, "ωB97M(2)": 327.1, "CCSD(T)": 319.2}, {"member": "Ge(allyl)Me3", "note": "The DFT code warned of allyl in CCSD(T) (reference not lowest), so that method's value is less sure.", "ωB97M-V": 271.1, "PBE0-D3(BJ)": 260.0, "r²SCAN-D4": 240.9, "ωB97M(2)": 280.7, "CCSD(T)": 277.9}, {"member": "Sn(allyl)Me3", "note": "The DFT code warned of allyl in CCSD(T) (reference not lowest), so that method's value is less sure.", "ωB97M-V": 228.4, "PBE0-D3(BJ)": 217.5, "r²SCAN-D4": 196.9, "ωB97M(2)": 235.8, "CCSD(T)": 233.2}], "agreement": {"margin": 4.0, "all methods": {"on_each_member's_sign": {"agree": 3, "disagree": 0}, "on_each_pair's_order": {"agree": 3, "disagree": 0}}, "PBE0-D3(BJ) against ωB97M-V": {"on_each_member's_sign": {"agree": 3, "disagree": 0}, "on_each_pair's_order": {"agree": 3, "disagree": 0}, "mean_difference": -15.9, "mean_absolute_difference_as_percent_of_the_mean_size": 5.8, "mean_absolute_difference_in_changes_between_members_as_percent_of_their_mean_size": 15.1}, "r²SCAN-D4 against ωB97M-V": {"on_each_member's_sign": {"agree": 3, "disagree": 0}, "on_each_pair's_order": {"agree": 3, "disagree": 0}, "mean_difference": -35.4, "mean_absolute_difference_as_percent_of_the_mean_size": 12.9, "mean_absolute_difference_in_changes_between_members_as_percent_of_their_mean_size": 14.6}, "ωB97M(2) against ωB97M-V": {"on_each_member's_sign": {"agree": 3, "disagree": 0}, "on_each_pair's_order": {"agree": 3, "disagree": 0}, "mean_difference": 5.67, "mean_absolute_difference_as_percent_of_the_mean_size": 2.1, "mean_absolute_difference_in_changes_between_members_as_percent_of_their_mean_size": 9.7}, "CCSD(T) against ωB97M-V": {"on_each_member's_sign": {"agree": 3, "disagree": 0}, "on_each_pair's_order": {"agree": 3, "disagree": 0}, "mean_difference": 1.23, "mean_absolute_difference_as_percent_of_the_mean_size": 2.4, "mean_absolute_difference_in_changes_between_members_as_percent_of_their_mean_size": 14.9}}}]}